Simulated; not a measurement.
{"formula": "LaCeCu2O2Te2", "space_group": "P4mm", "property": "effective masses", "method": {"name": "r²SCAN without spin–orbit coupling or phonons, as the bare bands' conductivity masses, averaged over each edge's carriers at 300 K", "program": "The DFT code and BoltzTraP2 26.3.1"}, "notes": ["A carrier's mass is the harmonic mean over directions.", "The distance to the next band is the least at one k-point, among the states within 0.1 eV of the edge.", "The masses are averaged over magnetic domains.", "Spin–orbit coupling on its heavy atoms can change the masses markedly.", "The moments are held in their order, which a real crystal may have lost at 300 K. Another order, even of nearly the same energy, can halve or double a heavy mass.", "Values are capped at 50 mₑ. A heavier mass is only rough, and the interpolation's noise can make it far too light.", "The remaining notes are on the crystal's structure and ground state.", "r²SCAN leaves the 4f electron of trivalent Ce at the Fermi level, which can make an insulator a metal. A partly filled 4f shell has several states in r²SCAN, and a calculation can end in one that is up to 0.1 eV per atom above the lowest.", "Beside the open 4f shell of trivalent Ce, Eu or Yb, the gap in r²SCAN usually opens at the 4f levels, and was 4 to 8 times too narrow in our tests on five oxides.", "r²SCAN can choose the wrong magnetic order, or give one to a crystal that really has none."], "caution": "Some of these results are doubtful; see the notes after them.", "values": {"electron_mass_mₑ": 12, "electron_masses_by_direction_mₑ": {"in the ab plane": 35, "along c": 5.3}, "electron_density_of_states_mass_mₑ": 11, "effective_density_of_conduction_states_at_300_K_per_cm3": 9.6e+20, "distance_to_the_next_conduction_band_of_its_spin_eV": 0.0, "hole_mass_mₑ": 13, "hole_masses_by_direction_mₑ": {"in the ab plane": 9.7, "along c": "over 50"}, "hole_density_of_states_mass_mₑ": 9.0, "effective_density_of_valence_states_at_300_K_per_cm3": 6.8e+20, "distance_to_the_next_valence_band_of_its_spin_eV": 0.63}, "structure": {"cell": {"a": 4.15, "c": 9.378}, "sites": [["La", "1a", 0, 0, 0], ["Ce", "1b", 0.5, 0.5, 0.2526], ["Cu", "2c", 0.5, 0, 0.6247], ["O", "2c", 0.5, 0, 0.1284], ["Te", "1a", 0, 0, 0.4506], ["Te", "1b", 0.5, 0.5, 0.8003]], "relaxed_in": "r²SCAN", "starting_structure": "a calculated one from the Open Quantum Materials Database"}, "ground_state": {"method": "r²SCAN", "program": "dft", "energy_above_hull_meV_per_atom": 22, "magnetic_order": "antiferromagnetic", "kind_of_order_is_decided_in_this_method": false}, "repeats": [{"of": "a calculation of effective masses", "report": ["It gave no result. The electrons did not reach self-consistency."]}], "notes_on_the_results": {"notes": ["Holes: 9.69 mₑ in the ab plane and 62 along c, with a harmonic mean of 13.5. Their density-of-states mass, with all bands and valleys, is 8.99 mₑ. At the edge's own wavevector, the next band of its spin lies 1.07 eV lower. Among the states within 0.1 eV of the edge, that vertical distance falls to about 0.63 eV.", "The gap of these bands, 0.65 eV, is well under HSE06's, 2.15, so their edges may be other states than the real ones, or have other shapes.", "The conduction band may be cerium's 4f, which r²SCAN misplaces.", "The magnetic cell is twice as large as the crystal's primitive cell. That folds the bands, so the next band can be the same one, brought from another wavevector.", "The remaining notes are on the crystal's structure and ground state.", "The magnetic order is undecided, since the states that were compared may fill their orbitals differently."], "on_the_method": {"known_error": "We have no test on magnets or on bands as narrow as its electrons' and holes', whose masses depend strongly on the functional, and whose real carriers often hop as small polarons."}}, "run_times": {"this_property": ["r²SCAN single point with band energies, 6 runs (16 atoms, 200 k-points, spin-polarised): from 86 s (bands at 10 k-points) to 8.3 min (bands at 320 k-points) on 16 vCPUs (Intel Xeon), summing to 22 min.", "BoltzTraP2, band interpolation and Boltzmann transport (16 atoms, 12 bands, 161 irreducible k-points): 4 s on 4 vCPUs (AMD EPYC).", "Together these used 5.9 vCPU-hours."]}}